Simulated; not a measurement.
{"formula": "Ba3GeS5", "space_group": "Pnma", "property": "relaxed structure and ground state", "method": {"name": "SCAN", "program": "VASP 6.6.1", "in_general": "The crystal is relaxed with density functional theory in VASP, a plane-wave PAW code, using SCAN, a meta-GGA functional, with spin. DFT starts from a learned potential's guess (PET-MAD or PET-OMat) where that lies near the starting structure, and from the starting structure too where the guess goes far. A few collinear magnetic orders are tried wherever a moment survives, and the relaxation keeps the starting symmetry unless such an order lowers it. All this is at 0 K, for perfectly ordered crystals, without zero-point energy, spin–orbit coupling, a Hubbard U or long-range dispersion forces. VASP gives the energies, forces and stresses, and our own optimiser moves the atoms and the cell, with the stress corrected for the finite cutoff."}, "values": {"volume_Å3_per_atom": 27.86, "density_g_per_cm3": 4.27, "formation_energy_eV_per_atom": -1.875, "band_gap_eV": 2.46, "least_direct_gap_eV": 2.55, "magnetic_order": "none"}, "structure": {"cell": {"a": 12.087, "b": 9.588, "c": 8.655}, "sites": [["Ba", "4c", 0.0195, 0.25, 0.1137], ["Ba", "8d", 0.1827, 0.0183, 0.5765], ["Ge", "4c", 0.4011, 0.25, 0.805], ["S", "4c", 0.2201, 0.25, 0.8493], ["S", "4c", 0.266, 0.25, 0.3181], ["S", "4c", 0.4988, 0.25, 0.0186], ["S", "8d", 0.0557, 0.56, 0.1791]], "relaxed_in": "SCAN", "starting_structure": "a measured one from the Crystallography Open Database", "before_relaxation": {"space_group": "Pnma", "cell": {"a": 12.053, "b": 9.55, "c": 8.598}, "sites": [["Ba", "4c", 0.0215, 0.25, 0.1114], ["Ba", "8d", 0.1808, 0.0182, 0.5771], ["Ge", "4c", 0.4008, 0.25, 0.805], ["S", "4c", 0.2196, 0.25, 0.851], ["S", "4c", 0.2664, 0.25, 0.3186], ["S", "4c", 0.4972, 0.25, 0.0214], ["S", "8d", 0.0571, 0.5592, 0.1806]]}}, "measured": ["Measured at an unlisted temperature: a = 12.053 Å, b = 9.550 Å and c = 8.598 Å (Pan et al., Journal of Solid State Chemistry, 2014; COD 1562237). The relaxed volume is 1.4% larger. In the measured cell, the relaxed fractional coordinates put every atom within 0.04 Å of its measured place."], "notes_on_the_results": {"notes": ["Relaxed Ba₃GeS₅: space group Pnma, 36 atoms in the primitive cell, 27.86 Å³ per atom, 4.27 g/cm³", "Neighbours: Ba1 has 8 S at 3.06 to 3.46 Å [BaS₈ triangular dodecahedron]. Ba2 has 9 S at 3.25 to 3.84 Å and 1 Ge at 3.63 Å. Ge has 4 S (3 at 2.19 and 1 at 2.22 Å) [GeS₄ tetrahedron]. S1 and S3 have 1 Ge at 2.19 to 2.22 Å and 5 Ba at 3.19 to 3.44 Å. S2 has 6 Ba at 3.12 to 3.46 Å. S4 has 1 Ge at 2.19 Å and 5 Ba at 3.06 to 3.84 Å.", "Formation energy: −1.875 eV per atom, from bcc Ba (space group Im-3m), Ge (space group Fd-3m) and orthorhombic S₈ (space group Fddd).", "Magnetism: no moments survive from a start with parallel spins.", "Band gap (SCAN): 2.46 eV, indirect, from Γ to a point near k = (0, 0, 0.43). The least direct gap is 2.55 eV, at a point near k = (0, 0, 0.33). Here k is in the reciprocal axes of the conventional cell."]}, "run_times": {"this_calculation": ["The learned potential PET-MAD, first guess at the structure, which DFT may not use (36 atoms): 13 s on 4 vCPUs (AMD EPYC).", "VASP, SCAN single point, 2 runs (36 atoms): 14 min (8 k-points, spin-polarised, light settings) and 16 min (24 k-points) on 16 vCPUs (AMD EPYC).", "The learned potential PET-OMat, finite-difference Hessian to precondition DFT's relaxation (36 atoms): 16 s on 4 vCPUs (AMD EPYC).", "VASP, SCAN relaxation (36 atoms, 8 k-points, 3 steps): 30 min on 16 vCPUs (AMD EPYC).", "VASP, SCAN single point with band energies (36 atoms, 12 k-points, bands at 77 k-points): 75 min on 16 vCPUs (AMD EPYC).", "Together these used 36 vCPU-hours."]}}